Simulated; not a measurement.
{"formula": "CaZn2As2", "space_group": "P-3m1", "property": "orbital make-up of the electronic states", "method": {"name": "r²SCAN, with Löwdin's projections of the states", "program": "our DFT code", "known_error": "In our tests on 61 crystals, our DFT code and VASP agreed within 0.05 eV on a centre and 1 point on a share nine times in ten, but another choice of orbitals often changes a share by 10 to 60% of itself, and typically moves a centre by 0.1 eV, or by 0.3 for an early metal's d and 0.7 for a metal's p."}, "notes": ["Our DFT code projects the states on free atoms' orbitals, made orthogonal by Löwdin's method, and our own script averages over energy, so counts and shares are approximate.", "A shell's centre is the mean energy of the middle 80% of its filled states, over all its element's atoms, and its marks are the means around their 10% and 90% points. Its count includes its share of the bonds, so a formally empty shell has one too.", "In our tests against measurement (in arXiv:1505.05245 and arXiv:2007.11150), r²SCAN put the d states of Zn and Cd 1.6 to 3.2 eV too high.", "Energies are from the valence-band top, and states are counted down to −17 eV. A shell may have gaps between its marks, so its centre is a mean and needn't be a level. Weight in a distant band can pull a mark far out, and the centre too.", "The shares of the highest filled and the lowest empty state are means over any states that are degenerate with them. Those within 0.3 eV can differ, since a flatter band nearby can outweigh that state.", "The empty d shell of Ca is projected on for the shares, and not for the counts.", "The d shell of Ca is wide enough to take in part of the neighbours' states, so its weight in the filled states can be too high."], "caution": "Some of these results are doubtful; see the notes after them.", "structure": {"cell": {"a": 4.146, "c": 6.988}, "sites": [["Ca", "1a", 0, 0, 0], ["Zn", "2d", "1/3", "2/3", 0.3692], ["As", "2d", "1/3", "2/3", 0.7404]], "relaxed_in": "r²SCAN", "starting_structure": "a measured one from the Crystallography Open Database"}, "values": {"filled_shells": {"Zn 3d": {"electrons_per_atom": 10.0, "centre_eV": -7.51, "lower_mark_eV": -7.7, "upper_mark_eV": -7.2}, "As 4s": {"electrons_per_atom": 1.8, "centre_eV": -11.16, "lower_mark_eV": -12.0, "upper_mark_eV": -6.8}, "As 4p": {"electrons_per_atom": 4.8, "centre_eV": -2.87, "lower_mark_eV": -5.7, "upper_mark_eV": -1.2}}, "shares_within_0.3_eV_of_the_valence_band_top_percent": {"As 4p": 90, "Zn 3d": 4, "Ca 3d": 3, "the rest": 3}, "shares_within_0.3_eV_of_the_conduction_band_bottom_percent": {"Ca 3d": 27, "As 4p": 9, "As 4s": 7, "Zn 3d": 1, "the rest": 56}, "shares_of_the_highest_filled_state_percent": {"As 4p": 94, "Zn 3d": 4, "the rest": 2}, "shares_of_the_lowest_empty_state_percent": {"As 4s": 15, "Zn 3d": 1, "the rest": 84}}, "ground_state": {"method": "r²SCAN", "program": "our DFT code", "energy_above_hull_meV_per_atom": 0, "magnetic_order": "none"}, "notes_on_the_results": {"notes": ["The rest of the states lies in shells that aren't named, such as most elements' outer s, or in no orbital, as between the atoms. At the conduction-band bottom it is so large that the named shells are a poor description. Most metals' empty p shells aren't projected on, so their neighbours' counts and shares take in part of that weight.", "The remaining notes are on the crystal's structure and ground state.", "At its size, the gap in r²SCAN is typically 20 to 40% too narrow, by our tests, and can be under half the real one."]}, "run_times": {"this_property": ["Our DFT code, r²SCAN single point with density of states, 2 runs (5 atoms, 320 k-points, 2,048-point k-mesh for the density of states): 15 to 16 s each on 4 vCPUs (AMD EPYC).", "Of these, the runs added for the analysis of the shells used 60 vCPU-seconds.", "Of these, the runs added for the analysis of the band edges used 64 vCPU-seconds."]}}